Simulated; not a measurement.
{"molecule": "FeI(CO)4", "what": "How tetracarbonyliodoiron ionises, takes up an electron and breaks into ions, in the gas", "formula": "C4FeIO4", "ligands": {"CO": "carbonyl"}, "about": "Each species is calculated as one molecule in vacuum, in its lowest form found. Molecules are chosen to fill series, and some have never been made.", "series": ["The ions of MI(CO)4, in the gas", "The ions of Fe(CO)4X, in the gas", "The ions of FeIₙ(CO)4, in the gas", "The ions of FeI(CO)ₙ, in the gas", "Ions by the loss of I from MI(CO)4, in the gas", "Ions by the loss of X from Fe(CO)4X, in the gas", "Ions by the loss of I from FeI(CO)ₙ, in the gas", "Ions by the loss of CO from MI(CO)4, in the gas", "Ions by the loss of CO from Fe(CO)4X, in the gas", "Ions by the loss of CO from FeIₙ(CO)4, in the gas", "Ions by the loss of CO from FeI(CO)ₙ, in the gas"], "method": {"program": "PySCF 2.15.1, with density fitting. Our own code converges most of its orbitals, by direct minimisation, moves the atoms, and does some of its sums in a faster order.", "structures": "Relaxed in ωB97X-D3(BJ) and def2-TZVP (def2-SVP on C and H past 12 atoms), with core potentials beyond Kr, and with diffuse s and p functions for an anion. Differences of its forces gave the harmonic vibrations. Hirshfeld's charges and spins rest on spherical, spin-restricted Hartree–Fock atoms in their ground configurations, with fractional fillings.", "search": "A neutral's shapes, conformers and spins were searched with the learned potential OrbMol-v2, and then with DFT. Each ion was relaxed in its likely spins, first in def2-SVP, from the neutral's structure, from forms that the potential proposed and, with up to 8 atoms, from stretched and bent ones. It's the lowest form that any start reached, even if its bonds changed. Other isomers weren't searched for, and may lie lower.", "energies": "Differences of single points on those structures, with all electrons and scalar relativity (X2C), in x2c-TZVPPall with diffuse s, p and d functions (on H, x2c-TZVPall with a diffuse s). Each electronic state is the lowest found in ωB97X-D3(BJ), and the other methods start from it. Open shells are unrestricted, and so is a singlet where that was found to lower it. The main method is ωB97M-V, whose VV10 term is added after convergence, and B2GP-PLYP is a double hybrid. Each species has the spin that is lowest in ωB97M-V, unless all three other functionals put another lower. PBE0, and r²SCAN more so, tend to spread a hole or an extra electron too widely, which makes such ions too stable. An anion counts only if it holds its electron, in ωB97M-V and at its own structure, since the energy of one that doesn't depends on the basis.", "shared_terms": "Every method's value includes the same spin–orbit shift, from two-component X2C with Boettger's screening, in a split-valence basis, with 30% exact and 70% non-collinear Slater exchange, whose spin part is scaled where a transition metal's spin would otherwise change. In tests that scaling itself lowered a state by up to 0.14 eV (2% of an ionisation energy), and which states had it isn't recorded. The shift can also miss much of a degenerate level's lowering, which matters most in small radicals of heavy metals. Adiabatic values and thresholds are for 0 K, with the same unscaled zero-point energies. Vertical ones have none. An affinity is positive where the anion lies below the neutral.", "neutrals_whose_search_was_refined_in_PBE0-D3(BJ)_in_dft": ["Fe(CO)4", "CO"]}, "checks_against_measurements": ["On 24 measured vertical ionisation energies of transition metals' compounds (d⁰ and d¹⁰ halides and oxides, metallocenes and two carbonyls), ωB97M-V is off by a mean of 0.22 eV (2.3%), which passes the limit of 5% that was set beforehand, as do its trends. It had no case like this one, so this counts as unchecked.", "On 23 measured adiabatic ionisation energies of transition metals' compounds (small oxides, carbonyls, Cp compounds and three monofluorides), ωB97M-V is off by a mean of 0.22 eV (2.9%), which passes the limit of 5% that was set beforehand, as do its trends. It had no case like this one, so this counts as unchecked.", "On 36 measured adiabatic electron affinities of transition metals' compounds (mostly oxides and carbonyls, with only two halides), ωB97M-V is off by a mean of 0.20 eV (9.8%), which passes the limit of 12% that was set beforehand, as do its trends. It had no case like this one, so this counts as unchecked.", "On 14 measured vertical detachment energies (two thirds of them of metal halides' closed-shell anions), ωB97M-V is off by a mean of 0.13 eV (2.7%), but that is too few to judge. It gave no value for 1 more. Its mean signed error is -2.0%, and its largest is 0.22 eV. Its differences between related molecules are 17% off, and 5 of the 5 that are clearly not zero have the right sign. The other methods' mean errors are PBE0-D3(BJ) 11.1% on 14, r²SCAN-D4 15.0% on 14, B2GP-PLYP-D3(BJ) 5.4% on 14, CCSD(T) 1.2% on 14.", "On 16 measured thresholds of dissociative ionisation (of halomethanes, three hydrides and three carbonyls), ωB97M-V is off by a mean of 0.25 eV (2.1%), which passes the limit of 3% that was set beforehand, as do its trends. It had no case like this one, so this counts as unchecked.", "Vertical affinities and the other thresholds have no check of their own."], "check_of_the_search": "120 of these molecules, of up to 25 atoms, were drawn at random and calculated again from other starts, with twice the search. Of 63 main-group ones, 59 kept their ionisation energies and adiabatic affinity within 0.05 eV (about 0.5% of an ionisation energy), and in 1 a value changed by over 0.2 eV or only one search found the ion. Of 57 with a transition metal, 54 kept their ionisation energies and adiabatic affinity within 0.05 eV (about 0.5% of an ionisation energy), and in none a value changed by over 0.2 eV or only one search found the ion.", "check_in_a_second_code": "Psi4 1.11 repeated ωB97M-V's single points for 56 small molecules drawn at random, from its own first guess and with no search for the electronic state. Of 99 adiabatic ionisation energies and affinities, 88 agree within 0.02 eV (about 0.2% of an ionisation energy, or 1% of an affinity), and 9 differ by over 0.1 eV. In 8 of those Psi4's total energies are the higher, as they would be if it stopped in a higher state. The median difference is 0.3 meV. ", "doubts": ["ωB97X-D3(BJ)'s bonds from iodine to heavy atoms are often 1 to 2% shorter than PBE0-D3(BJ)'s, and probably too short and stiff. We estimate that this lowers every method's vertical affinity and detachment energy by about 0.05 eV for each iodine, and by up to 0.3 eV (10 to 17%) in SnI4.", "Some of these results are doubtful; see the notes after them."], "ionisation": {"vertical_ionisation_energy": {"eV": {"ωB97M-V": 8.06, "PBE0-D3(BJ)": 8.2, "r²SCAN-D4": 8.2, "B2GP-PLYP-D3(BJ)": 8.8}, "agreement": "They agree on its sign, and span 0.74 eV (9% of ωB97M-V's).", "of_which_eV": {"spin–orbit": -0.05}}, "adiabatic_ionisation_energy": {"eV": {"ωB97M-V": 7.88, "PBE0-D3(BJ)": 8.1, "r²SCAN-D4": 8.21, "B2GP-PLYP-D3(BJ)": 8.76}, "agreement": "They agree on its sign, and span 0.88 eV (11% of ωB97M-V's).", "of_which_eV": {"zero-point": 0.02, "spin–orbit": -0.03}}, "the_ion's_relaxation_from_the_neutral's_structure_in_ωB97M-V_eV": -0.22, "the_orbital_that_is_emptied_in_ωB97M-V": {"percent_on": {"Fe 3d": 62, "I 5p": 15, "C 2p": 8, "C 2s": 8, "O 2p": 4}, "rms_radius_Å": 1.6, "without_that_electron_it_is_a": "singlet"}}, "attachment": {"vertical_electron_affinity": {"eV": {"ωB97M-V": 1.8, "PBE0-D3(BJ)": 1.92, "r²SCAN-D4": 2.17, "B2GP-PLYP-D3(BJ)": 3.49}, "agreement": "They agree on its sign, and span 1.69 eV (94% of ωB97M-V's).", "of_which_eV": {"spin–orbit": -0.01}}, "adiabatic_electron_affinity": {"eV": {"ωB97M-V": 2.4, "PBE0-D3(BJ)": 2.59, "r²SCAN-D4": 2.92, "B2GP-PLYP-D3(BJ)": 4.04}, "agreement": "They agree on its sign, and span 1.64 eV (68% of ωB97M-V's).", "of_which_eV": {"zero-point": -0.01, "spin–orbit": -0.01}}, "anion's_vertical_detachment_energy": {"eV": {"ωB97M-V": 3.32, "PBE0-D3(BJ)": 3.37, "r²SCAN-D4": 3.49, "B2GP-PLYP-D3(BJ)": 4.59}, "agreement": "They agree on its sign, and span 1.27 eV (38% of ωB97M-V's).", "of_which_eV": {"spin–orbit": -0.04}}, "the_ion's_relaxation_from_the_neutral's_structure_in_ωB97M-V_eV": -0.6, "the_extra_electron's_orbital_in_the_relaxed_anion_in_ωB97M-V": {"percent_on": {"Fe 3d": 57, "C 2p": 17, "O 2p": 12, "I 5p": 6, "C 2s": 4}, "rms_radius_Å": 1.6, "without_that_electron_it_is_a": "doublet"}}, "breaking": {"a_threshold_is": "The least energy that an electron has to bring, for two parts at rest in their lowest forms. An ion can appear later than that, since no barrier or rate of breaking is calculated, and attachment happens only at the molecule's resonances, which aren't calculated either. A negative threshold means that the step gives out energy. To break a bond into neutrals or an ion pair, an electron usually has to excite the molecule first, which can take several eV more than the energy given. Only the breaks that are listed were calculated, and another, such as one within a ligand or the loss of H2 or HX, may need less.", "breaks": [{"parts": [{"species": "Fe(CO)4", "name": "tetracarbonyliron", "spins": {"Fe(CO)4": "triplet", "Fe(CO)4⁺": "doublet", "Fe(CO)4⁻": "doublet"}, "in_ωB97M-V_eV": {"adiabatic ionisation energy": 6.96, "adiabatic electron affinity": 1.92}}, {"species": "I", "name": "iodine atom", "spins": {"I": "doublet", "I⁺": "triplet", "I⁻": "singlet"}, "in_ωB97M-V_eV": {"adiabatic ionisation energy": 10.32, "adiabatic electron affinity": 2.92}}], "thresholds": [{"bond dissociation energy at 0 K": "FeI(CO)4 → Fe(CO)4 + I", "eV": {"ωB97M-V": 2.18, "PBE0-D3(BJ)": 2.21, "r²SCAN-D4": 2.19, "B2GP-PLYP-D3(BJ)": 2.36}, "agreement": "They agree on its sign, and span 0.18 eV (8% of ωB97M-V's).", "of_which_eV": {"zero-point": -0.06, "spin–orbit": -0.28}}, {"dissociative ionisation": "e⁻ + FeI(CO)4 → Fe(CO)4⁺ + I + 2 e⁻", "eV": {"ωB97M-V": 9.13, "PBE0-D3(BJ)": 9.5, "r²SCAN-D4": 9.93, "B2GP-PLYP-D3(BJ)": 9.92}, "agreement": "They agree on its sign, and span 0.80 eV (9% of ωB97M-V's).", "of_which_eV": {"zero-point": -0.03, "spin–orbit": -0.28}, "dissociation_energy_of_FeI(CO)4⁺_into_these_in_ωB97M-V_eV": 1.25}, {"dissociative ionisation": "e⁻ + FeI(CO)4 → Fe(CO)4 + I⁺ + 2 e⁻", "eV": {"ωB97M-V": 12.5, "PBE0-D3(BJ)": 12.57, "r²SCAN-D4": 12.57, "B2GP-PLYP-D3(BJ)": 12.63}, "agreement": "They agree on its sign, and span 0.13 eV (1% of ωB97M-V's).", "of_which_eV": {"zero-point": -0.06, "spin–orbit": -0.49}, "dissociation_energy_of_FeI(CO)4⁺_into_these_in_ωB97M-V_eV": 4.62}, {"dissociative attachment": "e⁻ + FeI(CO)4 → Fe(CO)4⁻ + I", "eV": {"ωB97M-V": 0.25, "PBE0-D3(BJ)": 0.03, "r²SCAN-D4": -0.4, "B2GP-PLYP-D3(BJ)": 0.28}, "agreement": "They disagree on its sign, and span 0.68 eV (272% of ωB97M-V's).", "of_which_eV": {"zero-point": -0.05, "spin–orbit": -0.28}, "dissociation_energy_of_FeI(CO)4⁻_into_these_in_ωB97M-V_eV": 2.65}, {"dissociative attachment": "e⁻ + FeI(CO)4 → Fe(CO)4 + I⁻", "eV": {"ωB97M-V": -0.75, "PBE0-D3(BJ)": -0.76, "r²SCAN-D4": -0.82, "B2GP-PLYP-D3(BJ)": -0.55}, "agreement": "They agree on its sign, and span 0.27 eV (36% of ωB97M-V's).", "of_which_eV": {"zero-point": -0.06, "spin–orbit": 0.03}, "dissociation_energy_of_FeI(CO)4⁻_into_these_in_ωB97M-V_eV": 1.66}, {"ion pair": "e⁻ + FeI(CO)4 → Fe(CO)4⁺ + I⁻ + e⁻", "eV": {"ωB97M-V": 6.21, "PBE0-D3(BJ)": 6.53, "r²SCAN-D4": 6.92, "B2GP-PLYP-D3(BJ)": 7.0}, "agreement": "They agree on its sign, and span 0.79 eV (13% of ωB97M-V's).", "of_which_eV": {"zero-point": -0.03, "spin–orbit": 0.03}}]}, {"parts": [{"species": "FeI(CO)3", "name": "tricarbonyliodoiron", "spins": {"FeI(CO)3": "doublet", "FeI(CO)3⁺": "quintet", "FeI(CO)3⁻": "triplet"}, "in_ωB97M-V_eV": {"adiabatic ionisation energy": 7.53, "adiabatic electron affinity": 2.59}}, {"species": "CO", "name": "carbon monoxide", "spins": {"CO": "singlet", "CO⁺": "doublet"}, "in_ωB97M-V_eV": {"adiabatic ionisation energy": 14.21}, "notes": ["No form of CO⁻ was found that holds its electron and lies less than 1 eV above CO, in ωB97X-D3(BJ) and without zero-point energy."]}], "thresholds": [{"bond dissociation energy at 0 K": "FeI(CO)4 → FeI(CO)3 + CO", "eV": {"ωB97M-V": 0.95, "PBE0-D3(BJ)": 1.15, "r²SCAN-D4": 1.42, "B2GP-PLYP-D3(BJ)": 1.4}, "agreement": "They agree on its sign, and span 0.47 eV (49% of ωB97M-V's).", "of_which_eV": {"zero-point": -0.09, "spin–orbit": 0.0}}, {"dissociative ionisation": "e⁻ + FeI(CO)4 → FeI(CO)3⁺ + CO + 2 e⁻", "eV": {"ωB97M-V": 8.48, "PBE0-D3(BJ)": 8.99, "r²SCAN-D4": 9.96, "B2GP-PLYP-D3(BJ)": 9.91}, "agreement": "They agree on its sign, and span 1.48 eV (17% of ωB97M-V's).", "of_which_eV": {"zero-point": -0.18, "spin–orbit": 0.0}, "dissociation_energy_of_FeI(CO)4⁺_into_these_in_ωB97M-V_eV": 0.6}, {"dissociative ionisation": "e⁻ + FeI(CO)4 → FeI(CO)3 + CO⁺ + 2 e⁻", "eV": {"ωB97M-V": 15.16, "PBE0-D3(BJ)": 15.13, "r²SCAN-D4": 15.25, "B2GP-PLYP-D3(BJ)": 15.43}, "agreement": "They agree on its sign, and span 0.30 eV (2% of ωB97M-V's).", "of_which_eV": {"zero-point": -0.09, "spin–orbit": 0.0}, "dissociation_energy_of_FeI(CO)4⁺_into_these_in_ωB97M-V_eV": 7.28}, {"dissociative attachment": "e⁻ + FeI(CO)4 → FeI(CO)3⁻ + CO", "eV": {"ωB97M-V": -1.64, "PBE0-D3(BJ)": -1.6, "r²SCAN-D4": -1.59, "B2GP-PLYP-D3(BJ)": -0.7}, "agreement": "They agree on its sign, and span 0.94 eV (57% of ωB97M-V's).", "of_which_eV": {"zero-point": -0.14, "spin–orbit": 0.02}, "dissociation_energy_of_FeI(CO)4⁻_into_these_in_ωB97M-V_eV": 0.76}, {"ion pair": "e⁻ + FeI(CO)4 → FeI(CO)3⁻ + CO⁺ + e⁻", "eV": {"ωB97M-V": 12.57, "PBE0-D3(BJ)": 12.37, "r²SCAN-D4": 12.25, "B2GP-PLYP-D3(BJ)": 13.32}, "agreement": "They agree on its sign, and span 1.07 eV (9% of ωB97M-V's).", "of_which_eV": {"zero-point": -0.13, "spin–orbit": 0.02}}]}], "notes": ["In ωB97M-V the lowest dissociative ionisation here is e⁻ + FeI(CO)4 → FeI(CO)3⁺ + CO + 2 e⁻, at 8.48 eV. Another is lower in r²SCAN-D4.", "In ωB97M-V the lowest dissociative attachment here is e⁻ + FeI(CO)4 → FeI(CO)3⁻ + CO, at -1.64 eV. It's the lowest in the other methods too."]}, "structures": [{"species": "FeI(CO)4", "spin": "doublet", "⟨S²⟩_in_ωB97M-V": 0.77, "spins_relaxed": ["doublet", "quartet"], "starts_relaxed": {"by the learned potential": 21, "by DFT": 3}, "in_ωB97X-D3(BJ)": {"parts": [{"part": "Fe", "count": 1, "Hirshfeld_charge_e": -0.03, "Hirshfeld_spin": 0.89}, {"part": "I", "count": 1, "distances_Å": {"Fe–I": 2.535}, "Hirshfeld_charge_e": -0.18, "Hirshfeld_spin": 0.08}, {"part": "CO", "count": 2, "distances_Å": {"Fe–C": 1.844}, "Hirshfeld_charge_e": 0.06, "Hirshfeld_spin": 0.0}, {"part": "CO", "count": 1, "distances_Å": {"Fe–C": 1.865}, "Hirshfeld_charge_e": 0.05, "Hirshfeld_spin": 0.02}, {"part": "CO", "count": 1, "distances_Å": {"Fe–C": 1.833}, "Hirshfeld_charge_e": 0.04, "Hirshfeld_spin": 0.02}], "angles_degrees": {"C–Fe–C": [93, 94, 103, 169], "C–Fe–I": [85, 118, 140]}, "zero_point_energy_eV": 0.939, "atoms_Å": "Fe 0.000 0.000 0.000; I 1.265 1.648 1.454; C 1.361 -1.169 0.426; O 2.195 -1.884 0.691; C -1.318 -1.035 0.817; O -2.116 -1.654 1.329; C -0.056 -0.564 -1.743; O -0.095 -0.916 -2.820; C -1.138 1.413 -0.327; O -1.837 2.279 -0.524"}}, {"species": "FeI(CO)4⁺", "spin": "singlet", "spins_relaxed": ["singlet", "triplet", "quintet"], "electronic_energies_of_other_low_spins_over_this_one_eV": {"triplet": {"ωB97M-V": 0.26, "PBE0-D3(BJ)": 0.33, "r²SCAN-D4": 0.76, "B2GP-PLYP-D3(BJ)": 0.62}, "quintet": {"ωB97M-V": 0.27, "PBE0-D3(BJ)": 0.49, "r²SCAN-D4": 1.36, "B2GP-PLYP-D3(BJ)": 0.79}}, "starts_relaxed": {"by the learned potential": 54, "by DFT": 7}, "in_ωB97X-D3(BJ)": {"parts": [{"part": "Fe", "count": 1, "Hirshfeld_charge_e": 0.11}, {"part": "I", "count": 1, "distances_Å": {"Fe–I": 2.444}, "Hirshfeld_charge_e": 0.1}, {"part": "CO", "count": 2, "distances_Å": {"Fe–C": 1.895}, "Hirshfeld_charge_e": 0.19}, {"part": "CO", "count": 1, "distances_Å": {"Fe–C": 1.831}, "Hirshfeld_charge_e": 0.2}, {"part": "CO", "count": 1, "distances_Å": {"Fe–C": 1.878}, "Hirshfeld_charge_e": 0.21}], "angles_degrees": {"C–Fe–C": [93, 94, 170], "C–Fe–I": [85, 108, 158]}, "zero_point_energy_eV": 0.96, "atoms_Å": "Fe 0.000 0.000 0.000; I 0.984 1.426 1.724; C 1.378 -1.218 0.458; O 2.193 -1.929 0.749; C -1.296 -1.034 0.778; O -2.078 -1.638 1.306; C -0.257 -0.730 -1.711; O -0.392 -1.156 -2.738; C -1.197 1.440 -0.288; O -1.907 2.292 -0.442"}}, {"species": "FeI(CO)4⁻", "spin": "singlet", "spins_relaxed": ["singlet", "triplet"], "starts_relaxed": {"by the learned potential": 21, "by DFT": 4}, "in_ωB97X-D3(BJ)": {"parts": [{"part": "Fe", "count": 1, "Hirshfeld_charge_e": -0.15}, {"part": "I", "count": 1, "distances_Å": {"Fe–I": 2.641}, "Hirshfeld_charge_e": -0.33}, {"part": "CO", "count": 3, "distances_Å": {"Fe–C": 1.791}, "Hirshfeld_charge_e": -0.14}, {"part": "CO", "count": 1, "distances_Å": {"Fe–C": 1.745}, "Hirshfeld_charge_e": -0.1}], "angles_degrees": {"C–Fe–C": [93, 120], "C–Fe–I": [87, 180]}, "zero_point_energy_eV": 0.949, "atoms_Å": "Fe 0.000 0.000 0.000; I 0.798 -0.121 -2.515; C -1.528 -0.762 -0.541; O -2.514 -1.250 -0.874; C -0.527 0.080 1.662; O -0.875 0.131 2.758; C 0.197 1.776 -0.118; O 0.320 2.917 -0.180; C 1.411 -1.025 0.407; O 2.314 -1.680 0.683"}}], "notes_on_the_results": {"doubts": ["ωB97M-V lies 0.50 eV outside the other functionals' range for e⁻ + FeI(CO)4 → FeI(CO)3⁺ + CO + 2 e⁻ (and over 0.3 eV for 2 more thresholds), so the main value is unsure. In smaller compounds of transition metals where it did so, CCSD(T) usually lay towards the others.", "The double hybrid lies 1.32 eV outside the other functionals' range for the vertical electron affinity (and over 0.6 eV for the anion's vertical detachment energy, the adiabatic electron affinity and 2 thresholds). Either side may be wrong, as where one determinant describes a species badly.", "The spin–orbit shift, which is only rough for a transition metal's ions, is 0.49 eV for e⁻ + FeI(CO)4 → Fe(CO)4 + I⁺ + 2 e⁻.", "The methods disagree on the spin of Fe(CO)4: the singlet is lower in B2GP-PLYP-D3(BJ), by up to 1.11 eV. The relaxed Fe(CO)4 is taken as the triplet in every method.", "In the reference determinant of B2GP-PLYP-D3(BJ), Fe(CO)4 is a mixture of spins (⟨S²⟩ is 2.44, against 2.00 for a pure triplet), which makes B2GP-PLYP-D3(BJ) less sure.", "The methods disagree on the spin of Fe(CO)4⁺: the quartet is lower in ωB97M-V, by up to 0.05 eV. The relaxed Fe(CO)4⁺ is taken as the doublet in every method.", "In the reference determinant of B2GP-PLYP-D3(BJ), Fe(CO)4⁻ is a mixture of spins (⟨S²⟩ is 1.73, against 0.75 for a pure doublet), which makes B2GP-PLYP-D3(BJ) less sure.", "The methods disagree on the spin of FeI(CO)3: the quartet is lower in ωB97M-V, by up to 0.02 eV. The relaxed FeI(CO)3 is taken as the doublet in every method.", "The methods disagree on the spin of FeI(CO)3⁺: the triplet is lower in r²SCAN-D4, by up to 0.08 eV. The relaxed FeI(CO)3⁺ is taken as the quintet in every method.", "The methods disagree on the spin of FeI(CO)3⁻: the singlet is lower in B2GP-PLYP-D3(BJ), by up to 0.92 eV. The relaxed FeI(CO)3⁻ is taken as the triplet in every method.", "In the reference determinant of B2GP-PLYP-D3(BJ), FeI(CO)3⁻ is a mixture of spins (⟨S²⟩ is 2.97, against 2.00 for a pure triplet), which makes B2GP-PLYP-D3(BJ) less sure."]}, "run_times": ["search over shapes, conformers and spins, with the learned potential OrbMol-v2, 2 runs (8 to 10 atoms): 23 to 33 s each on 4 vCPUs (AMD EPYC).", "ωB97X-D3(BJ) relaxations of a neutral species, with its vibrations, and its single points in four functionals and with spin–orbit coupling, and its ions at that structure, its Hartree–Fock orbitals and its dipole in small fields, in PySCF, 3 runs (8 to 10 atoms): 2,067 to 3,148 s each on 8 vCPUs (AMD EPYC).", "search over the ions' shapes, conformers and spins, with the learned potential OrbMol-v2, 3 runs (8 to 10 atoms): 48 to 81 s each on 4 vCPUs (AMD EPYC).", "ωB97X-D3(BJ) relaxations of a cation, with its vibrations, and its single points in four functionals and with spin–orbit coupling, in PySCF, 3 runs (8 to 10 atoms): 1,771 to 4,413 s each on 8 vCPUs (AMD EPYC).", "ωB97X-D3(BJ) relaxations of an anion, with its vibrations, and its single points in four functionals and with spin–orbit coupling, in PySCF, 3 runs (8 to 10 atoms): 2,452 to 3,471 s each on 8 vCPUs (AMD EPYC).", "ωB97X-D3(BJ) relaxations of a neutral species, with its vibrations, and its single points in four functionals and with spin–orbit coupling, and its ions at that structure, its Hartree–Fock orbitals and its dipole in small fields, in PySCF, 2 runs (1 to 2 atoms): 21 to 43 s each on 4 vCPUs (AMD EPYC).", "ωB97X-D3(BJ) relaxations of a cation, with its vibrations, and its single points in four functionals and with spin–orbit coupling, in PySCF, 2 runs (1 to 2 atoms): 26 to 61 s each on 4 vCPUs (AMD EPYC).", "ωB97X-D3(BJ) relaxations of an anion, with its vibrations, and its single points in four functionals and with spin–orbit coupling, in PySCF (1 atoms): 39 s on 4 vCPUs (AMD EPYC).", "ωB97X-D3(BJ) relaxations of an anion, in PySCF (2 atoms): 14 s on 4 vCPUs (AMD EPYC)."]}